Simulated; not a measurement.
{"formula": "Pr2CuO4", "space_group": "Cmce", "property": "Bader charges", "method": {"name": "r²SCAN+U (U = 3 eV on Cu), with Bader's analysis of the density", "program": "our DFT code", "known_error": "In our tests on ten compounds of lanthanides with 4f in the core, our DFT code's charge on the lanthanide was 0.03 to 0.08 e higher than VASP's, and no other element's differed by more."}, "notes": ["Sites are numbered by element in the order of the structure's list, and are given only where an element's atoms differ by 0.05 e or more.", "A Bader charge is not an oxidation state: in a salt it's usually smaller, and in an alloy it also counts how the atoms share the space.", "Our own script averages the atoms' charges, and gives any maximum of the density on a bond between two like atoms of a non-metal or metalloid to those atoms.", "The remaining notes are on the crystal's structure and ground state.", "A real form can lie above another if it is made at high pressure or temperature. DFT can also misrank two forms, as r²SCAN puts rutile above anatase, and hcp Co above bcc.", "Pr is calculated as trivalent, with its 4f electrons held in the core, so their moment and levels are left out. Its PAW file is pslibrary's, regenerated with an added f projector that was set by agreement with VASP.", "Pr's filled 4f level can really lie above the anions' bands, and narrow the gap greatly.", "In our tests on ten oxides and oxychlorides of divalent Cu, the gap in r²SCAN with a U missed measured ones by 0.4 eV on average, and was from 1.0 too narrow to 0.4 too wide.", "r²SCAN+U can choose the wrong magnetic order, or give one to a crystal that really has none."], "structure": {"cell": {"a": 5.279, "b": 12.957, "c": 5.467}, "sites": [["Pr", "8f", 0, 0.1382, 0.4871], ["Cu", "4a", 0, 0, 0], ["O", "8e", 0.25, 0.4876, 0.25], ["O", "8f", 0, 0.1842, 0.0561]], "relaxed_in": "r²SCAN+U (U = 3 eV on Cu)", "starting_structure": "a calculated one from the Materials Project"}, "values": {"mean_charges_e": {"Pr": 2.17, "Cu": 1.15, "O": -1.37}, "charges_of_unlike_sites_e": {"O1": -1.32, "O2": -1.43}, "mean_basin_volumes_Å3": {"Pr": 17.0, "Cu": 8.2, "O": 12.8}}, "ground_state": {"method": "r²SCAN+U", "program": "our DFT code", "energy_above_hull_meV_per_atom": 24, "magnetic_order_without_4f_moments": "antiferromagnetic"}, "notes_on_the_results": {"notes": ["The remaining notes are on the crystal's structure and ground state.", "The crystal lies 24 meV per atom above another structure of this formula, a measured one (COD 1539848) in space group I4/mmm."]}, "run_times": {"this_property": ["Our DFT code, r²SCAN+U single point with Bader charges (14 atoms, 200 k-points, spin-polarised): 31 s on 16 vCPUs (AMD EPYC)."]}}